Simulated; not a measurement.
{"formula": "Nd4N2Se3", "space_group": "C2/c", "property": "band gap under pressure", "method": {"name": "r²SCAN, from cells of slightly less and more volume with the shape and atoms relaxed, at 0 K", "program": "our DFT code", "known_error": "In our tests of r²SCAN on nine mostly stiff crystals without moments, the gap's dE/d ln V was on average 1.0 eV from the measured one and its dE/dP 7 meV per GPa, though a soft crystal's error per GPa can be many times that; none of those tests used our PAW files with 4f in the core."}, "notes": ["With 4f held in the core, the band edges are those of the other electrons, and the real crystal may have a 4f level between them.", "The remaining notes are on the crystal's structure and ground state.", "Nd is calculated as trivalent, with its 4f electrons held in the core, so their moment and levels are left out. Its PAW file is pslibrary's, regenerated with an added f projector that was set by agreement with VASP.", "The gap in r²SCAN is typically 20 to 30% too narrow, by our tests."], "structure": {"cell": {"a": 13.135, "b": 10.214, "c": 6.48, "beta": 90.13}, "sites": [["Nd", "8f", 0.1264, 0.1838, 0.4707], ["Nd", "8f", 0.165, 0.4206, 0.9279], ["N", "8f", 0.2057, 0.3763, 0.5849], ["Se", "4e", 0, 0.4038, 0.25], ["Se", "8f", 0.1154, 0.1314, 0.9644]], "relaxed_in": "r²SCAN", "starting_structure": "a measured one from the Crystallography Open Database"}, "values": {"gap_slope_with_pressure_meV_per_GPa": -19.1, "gap_slope_with_log_volume_eV": 1.33, "least_direct_gap_slope_with_log_volume_eV": 1.51, "hydrostatic_bulk_modulus_GPa": 69.3}, "ground_state": {"method": "r²SCAN", "program": "our DFT code", "energy_above_hull_meV_per_atom": 0, "band_gap_eV": 1.67, "magnetic_order_without_4f_moments": "none"}, "notes_on_the_results": {"notes": ["With 2% less and more volume (steps of 0.02 in ln V), and the shape and atoms relaxed, the pressure changes by +1.45 and −1.32 GPa, which is a bulk modulus of 69.3 GPa. Each 1% of volume changes a by 0.28%, b by 0.26% and c by 0.46%, and the angles too.", "The r²SCAN gap changes by −27 meV when squeezed and by +26 meV when stretched, so dE/d ln V is 1.33 eV and dE/dP is −19.1 meV per GPa.", "The least direct gap changes by −30 meV when squeezed and by +30 meV when stretched, so its dE/d ln V is 1.51 eV and its dE/dP is −21.8 meV per GPa."]}, "run_times": {"this_property": ["Our DFT code, r²SCAN relaxation in a fixed cell, 7 runs (18 atoms, 90 k-points): from 23 s (3 steps) to 48 s (4 steps) on 16 vCPUs (AMD EPYC), summing to 4.2 min.", "Our DFT code, r²SCAN single point with band energies, 3 runs (18 atoms, 24 k-points): from 13 s (bands at 50 k-points) to 14 s (bands at 34 k-points) on 16 vCPUs (AMD EPYC), summing to 40 s.", "Together these used 78 vCPU-minutes."]}}